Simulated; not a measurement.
{"formula": "CaCuMg14O16", "space_group": "Pmmm", "property": "relaxed structure and formation energy", "method": {"name": "r²SCAN", "program": "dft", "known_error": "On oxides and halides in our tests, it missed measured formation enthalpies by 0.07 eV per atom and volumes by 1% on average. Its competing phases and elements may have used any of our builds. Put on one zero, their energies agreed within 0.13 meV per atom in nine of ten, but about one magnetic run in fifty ended in another state."}, "notes": ["A learned potential took the relaxation's first steps, and DFT finished it. No distortion of lower symmetry was looked for, except any that an order of spins or orbitals brings, so the crystal may be unstable against one.", "The hull is built from a list of measured and predicted phases of these elements, in the same method. Most of those were relaxed by a learned potential and then loosely by DFT, which in a few left the potential's cell as it was.", "In our tests the cohesive energies of 22 transition metals missed by 0.4 eV per atom on average, and a compound carries its elements' errors in proportion.", "A label such as Mg1 counts that element's sites, in the structure's order.", "The formation energy is relative to fcc Ca, fcc Cu, hcp Mg and O₂ molecules.", "The relaxed crystal is itself among the listed phases, one from the Materials Project.", "r²SCAN can choose the wrong magnetic order, or give one to a crystal that really has none."], "caution": "Some of these results are doubtful; see the notes after them.", "values": {"formation_energy_eV_per_atom": -2.804, "energy_above_hull_meV_per_atom": 48, "cohesive_energy_eV_per_atom": 5.16, "band_gap_eV": 0.89, "density_g_per_cm3": 3.77, "volume_Å3_per_atom": 9.63, "magnetic_order": "antiferromagnetic", "kind_of_order_is_decided_in_this_method": true, "net_moment_μB_per_formula_unit": 0.0, "dimensions_of_bonding": 3, "is_polar": false, "nearest_neighbours_Å": {"Cu–O": 1.95, "Mg–O": 2.03, "Ca–O": 2.13}, "neighbours": {"Ca": "6 O (2 at 2.13, 2 at 2.25 and 2 at 2.26 Å) [CaO₆ octahedron]", "Cu": "6 O (2 at 1.95, 2 at 2.13 and 2 at 2.26 Å) [CuO₆ octahedron, uneven bonds]", "Mg1 and Mg2": "6 O at 2.03 to 2.13 Å [MgO₆ octahedron]", "Mg3, Mg4, Mg5, Mg6 and Mg7": "6 O at 2.04 to 2.20 Å [MgO₆ octahedron, angles 87 to 95°]", "O1": "2 Ca at 2.13 Å and 4 Mg (2 at 2.17 and 2 at 2.20 Å)", "O2, O4, O6 and O9": "6 Mg at 2.09 to 2.15 Å", "O3": "4 Mg (2 at 2.04 and 2 at 2.16 Å) and 2 Cu at 2.13 Å", "O5": "1 Cu at 1.95 Å, 4 Mg (2 at 2.14 and 2 at 2.19 Å) and 1 Ca at 2.26 Å", "O7": "5 Mg (1 at 2.04, 2 at 2.14 and 2 at 2.15 Å) and 1 Ca at 2.25 Å", "O8": "5 Mg (1 at 2.03, 2 at 2.06 and 2 at 2.14 Å) and 1 Cu at 2.26 Å"}, "shortest_distances_of_other_pairs_Å": {"Mg–Mg": 2.94, "Cu–Mg": 2.95, "Ca–Mg": 3.04}, "lowest_mixture_of_other_formulas": [{"formula": "MgO", "space_group": "Fm-3m", "share_of_atoms": 0.875, "formation_energy_eV_per_atom": -2.973, "structure_is_from": "the Materials Project"}, {"formula": "Ca2CuO3", "space_group": "Immm", "share_of_atoms": 0.075, "formation_energy_eV_per_atom": -2.418, "structure_is_from": "the Materials Project"}, {"formula": "CaCu3O4", "space_group": "Pm-3n", "share_of_atoms": 0.05, "formation_energy_eV_per_atom": -1.402, "structure_is_from": "the Materials Project"}], "energy_above_that_mixture_meV_per_atom": 48}, "structure": {"cell": {"a": 4.269, "b": 8.41, "c": 8.581}, "sites": [["Ca", "1a", 0, 0, 0], ["Cu", "1e", 0, 0.5, 0], ["Mg", "1c", 0, 0, 0.5], ["Mg", "1g", 0, 0.5, 0.5], ["Mg", "2o", 0.5, 0.2577, 0], ["Mg", "2p", 0.5, 0.251, 0.5], ["Mg", "2s", 0.5, 0, 0.2563], ["Mg", "2t", 0.5, 0.5, 0.2515], ["Mg", "4u", 0, 0.2552, 0.2553], ["O", "1b", 0.5, 0, 0], ["O", "1d", 0.5, 0, 0.5], ["O", "1f", 0.5, 0.5, 0], ["O", "1h", 0.5, 0.5, 0.5], ["O", "2m", 0, 0.2682, 0], ["O", "2n", 0, 0.2501, 0.5], ["O", "2q", 0, 0, 0.2625], ["O", "2r", 0, 0.5, 0.2631], ["O", "4v", 0.5, 0.2501, 0.249]], "relaxed_in": "r²SCAN", "before_relaxation": {"source": "a calculated one from the Materials Project", "space_group": "Pmmm", "cell": {"a": 4.323, "b": 8.509, "c": 8.669}, "sites": [["Ca", "1a", 0, 0, 0], ["Cu", "1e", 0, 0.5, 0], ["Mg", "1c", 0, 0, 0.5], ["Mg", "1g", 0, 0.5, 0.5], ["Mg", "2o", 0.5, 0.2576, 0], ["Mg", "2p", 0.5, 0.2515, 0.5], ["Mg", "2s", 0.5, 0, 0.256], ["Mg", "2t", 0.5, 0.5, 0.2502], ["Mg", "4u", 0, 0.2551, 0.2545], ["O", "1b", 0.5, 0, 0], ["O", "1d", 0.5, 0, 0.5], ["O", "1f", 0.5, 0.5, 0], ["O", "1h", 0.5, 0.5, 0.5], ["O", "2m", 0, 0.2663, 0], ["O", "2n", 0, 0.2509, 0.5], ["O", "2q", 0, 0, 0.2622], ["O", "2r", 0, 0.5, 0.2617], ["O", "4v", 0.5, 0.2504, 0.2491]]}}, "notes_on_the_results": {"notes": ["Through its 6 O, Ca shares edges with 12 Mg, and corners with 2 Ca (Ca–O–Ca 180°), 2 Cu and 2 Mg. Through its 6 O, Cu shares edges with 12 Mg, and corners with 2 Ca, 2 Cu (Cu–O–Cu 180°) and 2 Mg. Through its 6 O, each Mg shares edges with 0 to 2 Ca, 0 to 2 Cu and 8 to 12 Mg, and corners with 0 to 2 Ca, 0 to 2 Cu and 4 to 6 Mg (Mg–O–Mg 174 to 180°).", "Learned potentials relaxed some other structures of this formula and put them higher, and DFT didn't calculate them, so one may still be lower. The nearest is in space group P4/mmm, and is estimated to lie about 5 meV per atom higher.", "Whether the band gap is direct is left open, since the calculated cell, of 64 atoms, is nearly 32 copies of a smaller one, whose bands it folds together.", "Without a U, the gap in r²SCAN of a compound with moments on an open d shell can be several times too narrow."]}, "run_times": {"relaxation_and_ground_state": ["The learned potential PET-MAD, first guess at the structure, which DFT may not use (32 atoms): 19 s on 4 vCPUs (Intel Xeon).", "r²SCAN single point, 7 runs: from 9 s (32 atoms, 40 k-points, light settings) to 73 s (64 atoms, 81 k-points, spin-polarised) on 4 vCPUs, summing to 4.0 min.", "r²SCAN single point, 10 runs (spin-polarised): from 9 s (32 atoms, 54 k-points, light settings) to 30 s (32 atoms, 192 k-points) on 16 vCPUs (AMD EPYC), summing to 3.0 min.", "r²SCAN single point (64 atoms, 20 k-points, spin-polarised, light settings): 4 s on one H100 GPU.", "r²SCAN relaxation (32 atoms, 72 k-points, spin-polarised, 5 steps): 3.9 min on 4 vCPUs (AMD EPYC 7R43).", "r²SCAN relaxation (64 atoms, 32 k-points, spin-polarised, 5 steps): 50 s on 16 vCPUs (AMD EPYC).", "r²SCAN single point with band energies, 2 runs (64 atoms, 81 k-points, spin-polarised): 48 s (bands at 11 k-points) and 1.7 min (bands at 61 k-points) on 16 vCPUs (AMD EPYC).", "Together these used 2.2 vCPU-hours and 4 s of an H100."]}}